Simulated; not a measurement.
{"formula": "SrCaPdSi3", "space_group": "Fmmm", "property": "plasma frequency and Fermi velocity", "method": {"name": "r²SCAN", "program": "The DFT code and BoltzTraP2 26.3.1", "known_error": "In our tests on 28 metals, its plasma frequencies missed the measured ones by 13% in the median and were mostly too high, most of all in the magnets Fe and FeSn, at 1.7 and 2.6 times the measured."}, "notes": ["BoltzTraP2 interpolated the bands from 381 irreducible k-points. The sums over the Fermi surface are at 300 K, without spin–orbit coupling. The plasma frequency is Drude's, unscreened. All electrons are taken to have one mean free path λ, which isn't calculated. Correlations that make electrons heavier are left out."], "structure": {"cell": {"a": 8.245, "b": 8.919, "c": 14.353}, "sites": [["Sr", "8f", 0.25, 0.25, 0.25], ["Ca", "8h", 0, 0.2468, 0], ["Pd", "8i", 0, 0, 0.1658], ["Si", "8i", 0, 0, 0.3358], ["Si", "16n", 0.2488, 0, 0.4187]], "relaxed_in": "r²SCAN", "starting_structure": "a calculated one from the Open Quantum Materials Database"}, "values": {"plasma_frequency_eV": 3.01, "rms_fermi_velocity_1e5_m_per_s": 4.58, "resistivity_times_mean_free_path_1e-16_ohm_m2": 26.9, "lowest_plasma_frequency_eV": 1.87, "highest_plasma_frequency_eV": 3.46, "resistivity_times_mean_free_path_along_best_axis_1e-16_ohm_m2": 21.5, "resistivity_times_mean_free_path_along_worst_axis_1e-16_ohm_m2": 53.5}, "ground_state": {"method": "r²SCAN", "program": "dft", "energy_above_hull_meV_per_atom": 18, "magnetic_order": "none"}, "notes_on_the_results": {"notes": ["The plasma frequency is 3.46 eV along c, 3.41 along a and 1.87 along b, with a root mean square of 3.01. On their own k-mesh, these sums have 0.36 states per eV and atom at the Fermi level.", "The resistivity times λ is 21.5 × 10⁻¹⁶ Ω m² along a, 21.7 along c and 53.5 along b, with a harmonic mean of 26.9."]}, "run_times": {"this_property": ["r²SCAN single point with band energies, 5 runs (12 atoms, 192 k-points): from 4 s (bands at 62 k-points) to 93 s (bands at 381 k-points) on 16 vCPUs, summing to 2.6 min.", "BoltzTraP2, band interpolation and Boltzmann transport, 3 runs (12 atoms): from 3 s (5 bands, 62 irreducible k-points) to 4 s (6 bands, 381 irreducible k-points) on 4 vCPUs (Intel Xeon), summing to 11 s.", "Together these used 43 vCPU-minutes."]}}